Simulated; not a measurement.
{"formula": "NiPd5Se", "space_group": "P4/mmm", "property": "altermagnetism and spin splitting", "method": {"name": "r²SCAN", "program": "dft", "known_error": "Its classing of a given order agreed with a second analysis for all 137 antiferromagnets in our tests, so it is as sure as the calculated order and structure."}, "notes": ["These values belong to the calculated collinear order, which may well not be the real one, and another order would have others.", "In the calculated order, spins are opposed in half of the Ni–Ni pairs at 3.94 Å and in all at 5.57 Å. The real crystal's pattern can be another.", "The remaining notes are on the crystal's structure and ground state.", "r²SCAN can give a metal moments that are too large, or that the real one lacks, and can choose the wrong order."], "caution": "The crystal's structure or ground state is in some doubt; see the notes after the results.", "values": {"is_altermagnet": false, "largest_spin_moment_within_a_sphere_μB": 1.4}, "structure": {"cell": {"a": 3.941, "c": 7.016}, "sites": [["Ni", "1a", 0, 0, 0], ["Pd", "1c", 0.5, 0.5, 0], ["Pd", "4i", 0, 0.5, 0.2682], ["Se", "1d", 0.5, 0.5, 0.5]], "relaxed_in": "r²SCAN", "starting_structure": "a calculated one from the Alexandria database"}, "ground_state": {"method": "r²SCAN", "program": "dft", "energy_above_hull_meV_per_atom": 39, "magnetic_order": "antiferromagnetic", "kind_of_order_is_decided_in_this_method": false}, "notes_on_the_results": {"notes": ["It isn't an altermagnet, since a translation takes one spin's atoms to the other's, which makes the two spins' bands the same at every k-point. None of the orders that were searched is one.", "The remaining notes are on the crystal's structure and ground state.", "The magnetic order is undecided, since the lowest states are too close to rank with confidence.", "In its magnetic order, a distortion strains the crystal by up to 0.7% and shifts atoms by up to 0.02 Å, which is averaged out in the structure that is given."]}}